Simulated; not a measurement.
{"formula": "VBr3", "space_group": "C2/c", "property": "magnetic ground state among collinear orders", "method": {"name": "r²SCAN+U+rVV10 (U = 1 eV on V)", "program": "dft", "known_error": "On oxides and halides with a U in our tests, it told rightly whether a magnet has a net moment or is an antiferromagnet in 158 of 184, missed measured ordered moments by 0.3 μB on average, and gave an order to 10 of 11 that really have none. Its competing phases and elements may have used any of our builds. Put on one zero, their energies agreed within 0.13 meV per atom in nine of ten, but about one magnetic run in fifty ended in another state."}, "notes": ["The moments are spins alone, and a site's is that within a sphere whose radius is about 0.4 of its atom's shortest bond.", "In our tests on five chlorides and bromides, the gap in r²SCAN with a U was up to 1.5 eV too narrow.", "With a U, an order of the d orbitals can distort a crystal far more than it really does."], "caution": "Some of these results are doubtful; see the notes after them.", "values": {"magnetic_order": "antiferromagnetic", "kind_of_order_is_decided_in_this_method": true, "net_moment_μB_per_formula_unit": 0.0, "site_moments_μB": {"V": [1.79, -1.79]}, "list_of_orders": [{"order": "the ground state's order (spins opposed in all of the V–V pairs at 3.10 Å and 2/3 at 6.50 Å)", "energy_meV_per_magnetic_atom": -17.6}, {"order": "spins opposed in half of the V–V pairs at 3.10 Å and 1/3 at 6.50 Å", "energy_meV_per_magnetic_atom": -5.3}, {"order": "spins opposed in none of the V–V pairs at 3.10 Å and 2/3 at 6.50 Å", "energy_meV_per_magnetic_atom": -0.2}, {"order": "parallel spins", "energy_meV_per_magnetic_atom": 0}]}, "structure": {"cell": {"a": 11.264, "b": 6.489, "c": 6.193, "beta": 90.92}, "sites": [["V", "4a", 0, 0, 0], ["Br", "4e", 0, 0.31, 0.25], ["Br", "8f", 0.155, 0.1555, 0.7453]], "relaxed_in": "r²SCAN+U+rVV10 (U = 1 eV on V)", "starting_structure": "a calculated one from the Alexandria database"}, "ground_state": {"method": "r²SCAN+U+rVV10", "program": "dft", "energy_above_hull_meV_per_atom": 30}, "notes_on_the_results": {"notes": ["By their coarse meshes of k-points, the list's energies can be several meV off.", "The crystal's relaxation began in space group P6_3/mcm with 8 atoms in the primitive cell, and didn't keep that symmetry.", "The crystal lies 30 meV per atom above another structure of this formula, one built by analogy with a form of CrBr₃, in space group P-1.", "Spins are opposed in all of the V–V pairs at 3.10 Å. The spins form alternating (1 0 −1) layers, 2.7 Å apart. In the usual hexagonal axes of the undistorted crystal, they are (102) layers.", "This is the lowest state found from 16 collinear starts. The list's distances and energies, per V, are from rougher runs with fewer k-points, on the structure relaxed from parallel spins. With the two compared states relaxed and with the full k-points, this state lies 38 meV per V below parallel spins. The list leaves out further states, from +3.4 up.", "The electrons with a U may settle in several states, and this is the lowest that a search found in this cell. The orbitals with a U have less symmetry than the starting structure, and the atoms were free to follow. A run that starts from free atoms' orbitals, with high parallel spins, ends instead in a metal. That lies 33 meV per atom above the lowest state that a search of the orbitals finds, with both on a starting guess that a learned potential had relaxed and DFT hadn't."]}}